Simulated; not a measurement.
{"material": "amorphous Sb₂₃Ga₁₇Se₆₀", "nominal_atomic_percent": {"Ga": 17.0, "Sb": 23.0, "Se": 60.0}, "how_its_cells_were_made": "A learned potential (a NEP) cooled 6 melts of about 100 atoms (starting temperature 1200 K) at 0.7 K/ps, under 0.3 GPa, and another, PET-MAD, annealed them. VASP, in r²SCAN+rVV10 without spin, then relaxed each glass's atoms and volume at 0 K. The melts were cooled under a load, which was chosen to bring six trial glasses near their measured densities. So fast a quench leaves more disorder than a real glass has, and the composition may really crystallise or unmix.", "cells": 6, "density": {"method": "The volume that VASP's r²SCAN+rVV10 gave after the learned potential's quench.", "known_error": "It was about 4% under the measured density in 32 chalcogenide glasses and films.", "g_per_cm3": 5.0}, "thermal_conductivity": {"method": "Calculated by the harmonic theory of Allen and Feldman, in r²SCAN+rVV10 without spin, by our plane-wave PAW DFT code. That relaxed each cell's atoms again at its volume, to 0.003 eV/Å, and found its force constants by perturbation theory, at 420 eV and Γ. They were interpolated to 4×4×4 wavevectors, with the long-ranged forces of the Born charges. Those forces are left out in cell 6, where the filled and empty levels at that k-point, which may be a defect's, lie within 0.5 eV, and the levels there are smeared by 0.05 eV. A mode's diffusivity sums its couplings to the others by the heat flux, and we gave that sum's delta function a Gaussian's standard deviation of 0.37 to 0.39 meV, which is four spacings of the lower half of the modes. The modes have Bose–Einstein statistics, and the structure is frozen at every temperature. Anharmonicity, the long free paths of sound waves, any electrons' heat and a film's interfaces are left out.", "known_error": "It usually reads low, and it failed its check on changes. For about 35 chalcogenide glasses and films at room temperature, it gave a median of about 0.75 of the measured value, and 0.6 to 1.15 for eight in ten. Most bulk selenides read about 0.7, as did Ge₂Sb₂Te₅, the best-measured film, while one laboratory's films and two Te-rich glasses mostly read high. It followed the changes among bulk Ge–Ga–Se glasses, but among like tellurides it did worse than assuming none. Other temperatures are unchecked, and many such glasses soften or crystallise below 600 K.", "numerical_tests": "In tests on about ten chalcogenide cells, another k-point moved the value at 300 K by up to 4%, and the recommended 500 eV by about 1% at most. Leaving out the Born charges' forces lowered it by 2 to 6%. VASP's force constants, with our own sum, gave 7% more in one cell. Twice the atoms moved GeSe₂'s by −1 ± 3%.", "cautions": ["Some of these results are doubtful; see the notes after them."], "at_300_k_w_per_m_k": 0.18, "its_standard_error_over_the_cells": 0.006, "by_cell_at_300_k_w_per_m_k": {"1": 0.191, "2": 0.172, "3": 0.194, "4": 0.16, "5": 0.192, "6": 0.17}, "thermal_diffusivity_at_300_k_mm2_per_s": 0.131, "by_temperature_w_per_m_k": {"100 K": 0.158, "150 K": 0.171, "200 K": 0.176, "250 K": 0.178, "300 K": 0.18, "400 K": 0.181, "500 K": 0.182, "600 K": 0.182}, "notes_on_the_results": {"cautions": ["In cell 1, some interpolated modes away from Γ are imaginary, and are left out."]}}, "minimum_thermal_conductivity": {"method": "Cahill and Pohl's formula, for comparison, with the speeds of sound from Voigt's averages of VASP's r²SCAN+rVV10 elastic constants. For those a learned potential proposed how the ions follow a strain.", "known_error": "It reads high. For about 35 chalcogenides, the value at 300 K was a median 1.3 times the measured one, and 1.1 to 2.1 for eight in ten. Such cells' Young's moduli average about 14% under the measured ones, so the speeds are probably a little low.", "longitudinal_and_transverse_speeds_km_per_s": [2.53, 1.37], "at_300_k_w_per_m_k": 0.31, "at_high_temperature_w_per_m_k": 0.31}, "thermodynamics": {"method": "Our harmonic sums over the same r²SCAN+rVV10 modes of our DFT code, at constant volume.", "known_error": "They weren't checked against measurements. They leave out anharmonicity, expansion, the glass transition and the configurational entropy.", "heat_capacity_j_per_g_k": {"100 K": 0.207, "150 K": 0.243, "200 K": 0.26, "250 K": 0.269, "300 K": 0.274, "400 K": 0.279, "500 K": 0.281, "600 K": 0.283}, "vibrational_entropy_at_300_k_j_per_k_and_mole_of_atoms": 41.8, "zero_point_energy_mev_per_atom": 24.8}, "vibrations": {"method": "Our sums over the same harmonic r²SCAN+rVV10 modes and Allen–Feldman diffusivities of our DFT code, with the cells pooled. A participation ratio is 1 where all atoms share a mode's energy equally.", "known_error": "They weren't checked against measurements. In four cells of various glasses, VASP's wavenumbers agreed within about 5 cm⁻¹ (root mean square). So small a cell describes the lowest band poorly, and overstates a localised mode's participation ratio.", "columns": ["per cent of the modes", "their mean diffusivity in mm²/s", "per cent of the conductivity at 300 K", "their mean participation ratio at Γ", "per cent of the infrared intensity at Γ, by the Born charges of cells 1, 2, 3, 4 and 5"], "by_wavenumber_per_cm": {"0 to 20": [1.8, 0.594, 8.4, 0.25, 0.2], "20 to 40": [7.8, 0.311, 19.3, 0.44, 1.9], "40 to 60": [11.0, 0.229, 19.9, 0.46, 3.2], "60 to 80": [12.0, 0.169, 16.1, 0.47, 4.9], "80 to 100": [11.1, 0.139, 12.1, 0.45, 5.5], "100 to 120": [7.8, 0.109, 6.6, 0.36, 5.3], "120 to 140": [4.6, 0.063, 2.3, 0.2, 6.1], "140 to 160": [3.6, 0.041, 1.1, 0.11, 7.1], "160 to 180": [6.6, 0.054, 2.7, 0.2, 14.3], "180 to 200": [8.7, 0.062, 4.0, 0.27, 14.2], "200 to 220": [8.8, 0.056, 3.6, 0.26, 13.1], "220 to 240": [7.2, 0.049, 2.5, 0.21, 8.2], "240 to 260": [3.7, 0.033, 0.9, 0.12, 5.9], "260 to 280": [3.2, 0.024, 0.5, 0.08, 6.4], "280 to 300": [1.8, 0.01, 0.1, 0.05, 3.4], "300 to 320": [0.5, 0.004, 0.0, 0.04, 0.4]}}, "dielectric_response": {"method": "Perturbation theory in r²SCAN+rVV10 by our DFT code, on one shifted k-point, with the ions' part from the harmonic modes at Γ. One soft mode can dominate that part in a cell, so these are medians over cells 1, 2, 3, 4 and 5.", "known_error": "These weren't checked against measurements, and defect levels in a quenched cell's gap can inflate them. In 99 chalcogenide cells the electronic constant was a median 6% above that of a method in VASP, and the static one 9%. In cell 1, the program warned that the k-points may be too few for this response.", "electronic_dielectric_constant": 8.99, "static_dielectric_constant": 20.2, "mean_born_charges_e": {"Ga": 2.57, "Sb": 3.11, "Se": -1.93}}, "run_times": ["r²SCAN+rVV10 relaxation, perturbation theory with a field and Allen–Feldman sums in our DFT code, 5 runs (100 atoms): 2,893 to 3,607 s each on 16 vCPUs (AMD EPYC).", "r²SCAN+rVV10 relaxation, perturbation theory and Allen–Feldman sums in our DFT code (100 atoms): 3,090 s on 16 vCPUs (AMD EPYC)."]}